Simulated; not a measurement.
{"formula": "NbCoRh", "space_group": "Ima2", "property": "magnetic ground state among collinear orders", "method": {"name": "r²SCAN", "program": "dft", "known_error": "On metals of V to Ni other than oxides and halides in our tests, it told rightly whether a magnet has a net moment or is an antiferromagnet in 82 of 96, made strong magnets' net moments 14% too large on average, and gave moments to 13 of 22 that have no magnetic order. Its competing phases and elements may have used any of our builds. Put on one zero, their energies agreed within 0.13 meV per atom in nine of ten, but about one magnetic run in fifty ended in another state."}, "notes": ["The moments are spins alone, and a site's is that within a sphere whose radius is about 0.4 of its atom's shortest bond.", "r²SCAN puts the magnetic metals Cr, Fe and Co too low in energy beside many of their compounds, so one that has been made can seem unstable, most of all where that element is among its competing phases.", "Plain r²SCAN's moments in the antiferromagnetic metals that we tested were about right where the measured ones are large, but 1 to 2 μB too high where those are about 2 μB or less. Plain r²SCAN also gives moments, small or large, to many metals that have no magnetic order."], "caution": "Some of these results are doubtful; see the notes after them.", "values": {"magnetic_order": "antiferromagnetic", "kind_of_order_is_decided_in_this_method": true, "net_moment_μB_per_formula_unit": 0.0, "site_moments_μB": {"Nb": [0.07, -0.07], "Co": [1.22, -1.22], "Rh": [0.04, -0.04]}, "list_of_orders": [{"order": "the ground state's order (spins opposed in none of the Co–Co pairs at 2.36 Å, all at 4.23 Å and none at 5.99 Å)", "energy_meV_per_magnetic_atom": -8.2}, {"order": "spins opposed in none of the Co–Co pairs at 2.36 Å, 3/4 at 4.23 Å and half at 5.99 Å", "energy_meV_per_magnetic_atom": -3.1}, {"order": "spins opposed in none of the Co–Co pairs at 2.36 Å, half at 4.23 Å and all at 5.99 Å", "energy_meV_per_magnetic_atom": -2.8}, {"order": "parallel spins", "energy_meV_per_magnetic_atom": 0}, {"order": "spins opposed in all of the Co–Co pairs at 2.36 Å, none at 4.23 Å and none at 5.99 Å", "energy_meV_per_magnetic_atom": 36}]}, "structure": {"cell": {"a": 4.718, "b": 6.023, "c": 5.95}, "sites": [["Nb", "4b", 0.25, 0.1614, 0], ["Co", "4a", 0, 0, 0.342], ["Rh", "4b", 0.25, 0.6476, 0.2027]], "relaxed_in": "r²SCAN", "starting_structure": "a calculated one from the Alexandria database"}, "ground_state": {"method": "r²SCAN", "program": "dft", "energy_above_hull_meV_per_atom": 60}, "notes_on_the_results": {"notes": ["By their coarse meshes of k-points, the list's energies can be several meV off.", "Spins are parallel out to 2.36 Å, and opposed in all of the Co–Co pairs at 4.23 Å and in none at 4.72 Å. The spins form alternating (010) layers, 3.0 Å apart.", "This is the lowest state found from 12 collinear starts. The list's distances and energies, per Co, are from rougher runs with fewer k-points, on the structure relaxed from parallel spins. With the two compared states relaxed and with the full k-points, this state lies 10.9 meV per Co below parallel spins. The list leaves out further states, from +2.0 up."]}}